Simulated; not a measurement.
{"property": "capture of carriers at a defect's level", "host": "wurtzite AlN", "formula": "AlN", "space_group": "P6_3mc", "defect": "Y on a site of Al next to a vacancy of Al", "symbol": "Y_Al–v_Al", "level": "(-2/-3)", "method": "Every value is calculated by DFT, and not measured, in our plane-wave PAW DFT code. Each is under its method's name: the screened hybrid HSE06; DD-r²SCAN, which is r²SCAN with a share of 1/ε∞ = 0.236 of unscreened exact exchange; the middle-range hybrid HISS; or plain r²SCAN, whose gap is too narrow. The cell has 160 sites, on r²SCAN's lattice, with one mean-value k-point and smooth cutoffs centred on 480 eV (HSE06 and HISS) and 510 eV (DD-r²SCAN and r²SCAN). Each charge's start came from a search of many sites, shapes and spins in r²SCAN and HSE06, on an earlier build, or from further HSE06 relaxations that bettered it. HSE06 relaxed those starts. To find two states that a downhill path joins, one charge's structure is then given the other charge and relaxed. Each method relaxed both states at those spins, and followed each along the line through the minima, with closed shells kept unpolarised. Lower electronic states were searched for at both minima's structures, and not at the other points. The points take a looser SCF tolerance than the default, which moved a test's energy by under 0.2 meV. Where the carrier leaves its orbital on the defect, the difference of the two curves is extended as a straight line. Levels have Kumagai and Oba's correction (Phys. Rev. B 89, 195205), and count from that method's own band edges. The ions beyond the cell are added, as a second vibration that a point charge displaces, to the relaxation energies, Huang–Rhys factors, light, barriers and cross-sections. Cross-sections follow Alkauskas, Yan and Van de Walle (Phys. Rev. B 90, 075202), on each method's anharmonic curves. All take HSE06's electron–phonon coupling with the bands within 26 meV of the edge, uncorrected for the cell's charge, and a point charge's Sommerfeld factor at HSE06's harmonic mean mass. That analysis is by our own code. There is no spin–orbit coupling, dispersion term, vibrational entropy or narrowing of the gap by vibrations.", "lab_check": {"result": "This kind missed most of the marks that were set before it was compared with measurements. Only its levels passed. The figures are HSE06's, mostly for Si, Ge and GaN, and no gate oxide or silicon nitride was checked.", "levels": "Passed in HSE06 and DD-r²SCAN, and missed in the other two. 55 of 57 were found, and missed by 0.13 eV on average (10% of the gap), and by up to 0.67. DD-r²SCAN's missed by 0.13, HISS's by 0.18 and r²SCAN's by 0.28. Differences within a host missed by 0.14 eV, which is 90% of their mean size, though those over 0.2 eV had the right sign in 93% of pairs. The only three in oxides (Ga₂O₃ and ZnO) were all about 0.4 eV too shallow (34 to 71% of their depth). HSE06's gaps of GaN and AlN are 8% too narrow, and the other hybrids' 5 to 16% too wide. Oxides' gaps may be further off.", "relaxation_energies": "Missed. 20 were too large by 0.17 eV on average (53% of the measured mean), as an offset and not a factor, and the other hybrids' were larger still. In GaN about 0.07 eV of that comes from how the measured ones are defined. Changes within a host were good to 28%, and those over 0.1 eV had the right sign in 96% of pairs. Ten phonon energies were 37% too low, largely as they leave out the ions beyond the cell.", "light": "Missed. All 16 energies were too low, by 0.45 eV on average (17%; DD-r²SCAN's missed by 12% and HISS's by 11%) and by up to 1.3 in ZnO, though changes over 0.2 eV within a host all had the right sign. Ten widths in GaN were within 11% on average, but their order was unreliable.", "cross_sections": "Missed badly. 30 of 44 got a value. The 16 that release under three times their relaxation energy were off by a median factor of 10, and by up to 10⁵. The other 14 were off by a median factor of about 6,000, and by up to 10¹⁰ or more, nearly all too low, as were all 7 at attractive centres.", "barriers": "Missed. The cross-sections' own had a value for only 11, which missed by 0.02 eV on average, or as much as their size. Of the 16 classical barriers on the curves, 8 were under 0.1 eV, and the rest were 0.12 to 2.3 eV. So a high barrier or a small cross-section here doesn't show that the real capture is slow."}, "known_error": "A random sample, of 69 levels of 25 defects, was repeated in HSE06 in a cell about twice as large, at one k-point. In gaps over 2 eV the levels moved by 0.3% of the gap on average, the relaxation energies by 1.5% of their mean and the barriers by 5% of theirs. In narrower gaps those were 1.3%, 7% and 27%, the last mostly in a few cases. Cross-sections typically moved under twofold, but at worst by over 10⁵ (in Ge). By the later, fuller set of those repeats, about one in nine distances between the minima, and one in seven Huang–Rhys factors, moved by 10% or more. Searching 26 crossings in all coordinates changed their barriers by about 20% of their mean, and lowered 5 by over 0.1 eV. In a small cell, VASP's HSE06 repeated 172 sums of the two relaxation energies to 0.3% of their mean in the wider gaps, and to 0.5% in the narrower. In one more it ended in another electronic state, and was 55% higher. A barrier that rests on an extended curve is rough. Searching 61 defects again, with three times the random moves, found a lower state at 7 of their 183 stable charges (4%).", "definitions": "Q is the mass-weighted distance along the straight line from the higher charge's minimum (x = 0) to the lower's (x = 1). A charge's relaxation energy is its energy at the other's structure above its own minimum. Its phonon energy is from the cell's curvature along Q about that minimum, and its Huang–Rhys factor counts the phonons in its relaxation. A barrier on the curves is the least classical energy at which the two states meet, with the carrier at its band's edge. Tunnelling or a crossing off the line can make a real activation energy far lower, and a repulsive centre's field adds to it. Marcus's is (released − λ)²/4λ, for the mean relaxation energy λ, where the two are within twofold. A capture is inverted if it releases more than the final charge's relaxation energy. Light's energies are vertical ones, between the level and that band's edge. They're given where they lie in the gap and both charges keep the carrier on the defect, and don't show that it glows. A width is at half height, for a Gaussian. It takes one vibration along the line for all those in the cell, and so is narrower than they would give wherever soft and stiff ones both take part. A cross-section is for direct capture by many phonons alone, into one final structure, and is the coefficient over √(3kT/m), with the density-of-states mass. It leaves out capture through excited or hydrogen-like states, other vibrations, Auger capture and light, so a real one can be far larger. The carrier is taken to be in its band, though many oxides trap holes by themselves. A host's atom between the sites, with an empty site beside it, has sometimes just swung aside by about 1 Å, with its bonds whole. A small v is a vacancy.", "notes_with_values_in_HSE06_unless_they_name_another_method": ["Some of these results are doubtful; see the notes after them."], "band_gap_eV": {"HSE06": 5.59, "DD-r²SCAN": 6.65, "HISS": 6.62, "r²SCAN": 4.91}, "level_above_valence_band_eV": {"HSE06": 2.63, "DD-r²SCAN": 3.2, "HISS": 3.15, "r²SCAN": 2.23}, "distance_between_the_minima_u½Å": {"HSE06": 2.17, "DD-r²SCAN": 2.19, "HISS": 2.0, "r²SCAN": 2.72}, "longest_move_of_an_atom_Å": {"HSE06": 0.31, "DD-r²SCAN": 0.3, "HISS": 0.25, "r²SCAN": 0.46}, "part_of_each_relaxation_energy_from_ions_beyond_the_cell_eV": 0.2, "states": [{"charge": -2, "net_spin_μB": 1, "structure_in_HSE06": "One Y lies 0.46 Å from a 4-fold site of Al, with 5 N at 2.06 to 2.55 Å. A 4-fold site of Al is empty, 2.63 Å from the Y.", "relaxation_energy_eV": {"HSE06": 0.69, "DD-r²SCAN": 0.83, "HISS": 0.9, "r²SCAN": 0.61}, "phonon_energy_meV": {"HSE06": 33, "DD-r²SCAN": 35, "HISS": 39, "r²SCAN": 34}, "Huang_Rhys_factor": {"HSE06": 17.0, "DD-r²SCAN": 20.0, "HISS": 20.0, "r²SCAN": 14.0}}, {"charge": -3, "net_spin_μB": 0, "structure_in_HSE06": "One Y lies 0.55 Å from a 4-fold site of Al, with 5 N at 2.07 to 2.48 Å. A 4-fold site of Al is empty, 2.55 Å from the Y. Of the host's other atoms, these have drawn together: Al–N from 3.08 to 2.13 Å.", "relaxation_energy_eV": {"HSE06": 0.9, "DD-r²SCAN": 0.96, "HISS": 0.99, "r²SCAN": 0.72}, "phonon_energy_meV": {"HSE06": 41, "DD-r²SCAN": 42, "HISS": 46, "r²SCAN": 33}, "Huang_Rhys_factor": {"HSE06": 19.0, "DD-r²SCAN": 20.0, "HISS": 19.0, "r²SCAN": 18.0}}], "electron_capture": {"reaction": "Y_Al–v_Al(-2) + e⁻ → Y_Al–v_Al(-3)", "centre": "repulsive", "energy_released_eV": {"HSE06": 2.96, "DD-r²SCAN": 3.44, "HISS": 3.46, "r²SCAN": 2.67}, "barrier_on_the_curves_eV": {"HSE06": 1.44, "DD-r²SCAN": 2.09, "HISS": 1.84, "r²SCAN": 2.44}, "Marcus's_barrier_eV": {"HSE06": 1.47, "DD-r²SCAN": 1.8, "HISS": 1.68, "r²SCAN": 1.52}, "emitted_light_eV": {"HSE06": 2.06, "DD-r²SCAN": 2.48, "HISS": 2.47, "r²SCAN": 1.95}, "its_width_at_0_K_eV": {"HSE06": 0.5, "DD-r²SCAN": 0.52, "HISS": 0.54, "r²SCAN": 0.43}, "absorbed_light_that_frees_the_carrier_eV": {"HSE06": 3.65, "DD-r²SCAN": 4.28, "HISS": 4.37, "r²SCAN": 3.28}, "doubts_on_the_cross_section": "In HSE06 the capture releases over three times its relaxation energy, where one vibration gives far too little, and other routes usually take over.", "direct_multiphonon_cross_section_at_300_K_cm²": {"HSE06": "under 1e-24", "DD-r²SCAN": "under 1e-24", "HISS": "under 1e-24", "r²SCAN": "under 1e-24"}, "in_HSE06": {"coupling_eV_per_u½Å": 0.0058, "coupling_taken_at": "Y_Al–v_Al(-2)", "Sommerfeld_factor_at_300_K": 0.00012}}, "hole_capture": {"reaction": "Y_Al–v_Al(-3) + h⁺ → Y_Al–v_Al(-2)", "centre": "attractive", "energy_released_eV": {"HSE06": 2.63, "DD-r²SCAN": 3.2, "HISS": 3.15, "r²SCAN": 2.23}, "barrier_rests_on_an_extended_curve_in": "HSE06, HISS and r²SCAN", "barrier_on_the_curves_eV": {"HSE06": "1.9 to over 2.5, by where the extension begins", "DD-r²SCAN": "not found, as too few points count"}, "Marcus's_barrier_eV": {"HSE06": 1.06, "DD-r²SCAN": 1.48, "HISS": 1.29, "r²SCAN": 0.92}, "emitted_light_eV": {"HSE06": 1.94, "DD-r²SCAN": 2.37, "HISS": 2.25, "r²SCAN": 1.63}, "its_width_at_0_K_eV": {"DD-r²SCAN": 0.45, "HISS": 0.51}, "absorbed_light_that_frees_the_carrier_eV": {"HSE06": 3.53, "DD-r²SCAN": 4.17, "HISS": 4.14, "r²SCAN": 2.96}, "doubts_on_the_cross_section": "An attractive centre often captures much faster through its hydrogen-like states.", "direct_multiphonon_cross_section_at_300_K_cm²": {"HISS": 9.4e-24, "r²SCAN": 7.8e-21}, "in_HSE06": {"coupling_eV_per_u½Å": 0.048, "coupling_taken_at": "Y_Al–v_Al(-2)", "Sommerfeld_factor_at_300_K": 47.0}}, "agreement_between_methods": {"the_level_lies": {"in the gap's lower half": "HSE06, DD-r²SCAN, HISS and r²SCAN"}, "the_lower_barrier_on_the_curves_is": {"the electron's": "HISS", "the hole's": "r²SCAN"}, "the_electron's_capture_is": {"inverted": "HSE06, DD-r²SCAN, HISS and r²SCAN"}, "the_hole's_capture_is": {"inverted": "HSE06, DD-r²SCAN, HISS and r²SCAN"}, "range_of_λ_among_the_hybrids_as_percent_of_its_mean": 17}, "atoms_in_HSE06": {"orbital_that_takes_the_carrier": "By Löwdin's projections at x = 0.5 and one k-point, which can make like atoms differ, it has 68% on N4 (mostly p), and 2% on the half of the atoms that is furthest from the defect.", "bonds_and_near_distances_that_change_most_Å_from_-2_to_-3": ["Al4–N1 2.634 → 2.127", "N2–N1 3.386 → 3.630", "N3–N1 3.625 → 3.856", "N1–N4 3.437 → 3.637", "Al4–N8 1.995 → 2.167", "Al1–N4 1.888 → 1.803", "N4–Al2 1.865 → 1.784", "Al3–N4 1.869 → 1.791", "N3–Y1 2.552 → 2.476"], "shortest_distances_between_a_vacancy's_neighbours_Å": ["N–N 3.49 → 3.45 (3.11 in the perfect crystal)", "N–N 3.46 → 3.47 (3.11 in the perfect crystal)", "N–N 3.39 → 3.63 (3.07 in the perfect crystal)", "N–N 3.55 → 3.51 (3.11 in the perfect crystal)", "N–N 3.44 → 3.64 (3.07 in the perfect crystal)", "N–N 3.63 → 3.86 (3.07 in the perfect crystal)"], "columns": "atom | place at x = 0, in Å from the defect's middle | move to x = 1, in Å | moments at x = 0 and 1, in μB | Bader charges likewise", "nearest_atoms": ["Y1 | -0.71 -0.42 1.02 | 0.03 0.02 -0.08 | 0.00 0.00 | 2.01 2.02", "N1 | 1.04 0.63 1.20 | -0.01 -0.03 0.31 | 0.03 0.00 | -2.23 -2.31", "N2 | 2.42 -0.57 -1.65 | 0.00 -0.02 0.02 | 0.02 0.00 | -2.41 -2.42", "N3 | -1.04 -0.59 -1.50 | -0.01 -0.02 0.01 | 0.01 0.00 | -2.39 -2.39", "N4 | 0.72 2.48 -1.68 | -0.01 -0.07 0.05 | 0.71 0.00 | -1.77 -2.42", "N6 | -0.82 -2.60 0.77 | 0.00 0.01 0.00 | 0.00 0.00 | -2.38 -2.38", "N7 | -0.84 -0.48 3.41 | -0.02 -0.01 -0.03 | 0.00 0.00 | -2.40 -2.40", "Al1 | 0.72 2.20 -3.55 | 0.00 0.01 0.12 | 0.03 0.00 | 2.48 2.48", "Al2 | -0.89 3.11 -0.99 | 0.07 -0.01 -0.04 | 0.03 0.00 | 2.48 2.48", "Al3 | 2.33 3.12 -0.98 | -0.08 -0.02 -0.04 | 0.03 0.00 | 2.48 2.48", "Al4 | 0.74 0.43 3.81 | 0.02 0.01 -0.20 | 0.00 0.00 | 2.48 2.49", "N8 | 0.73 0.43 5.80 | 0.00 0.00 -0.03 | 0.00 0.00 | -2.48 -2.46"]}, "curves_in_HSE06": {"columns": "x | Q in u½Å | the cell's energy in eV above its own minimum, of Y_Al–v_Al(-2) | of Y_Al–v_Al(-3). Brackets mark a point that the curve leaves out, as one charge's electrons are changing their state there or before it, and a dash one that wasn't obtained.", "points": ["-1.74 | -3.78 | 2.628 | 5.512", "-1.33 | -2.90 | 1.429 | 3.838", "-0.92 | -2.01 | 0.632 | 2.536", "-0.49 | -1.07 | 0.165 | 1.515", "0.00 | 0.00 | 0.000 | 0.704", "0.25 | 0.54 | 0.037 | 0.413", "0.50 | 1.09 | 0.142 | 0.195", "0.75 | 1.63 | 0.304 | 0.053", "1.00 | 2.17 | (0.489) | 0.000", "1.42 | 3.07 | (0.877) | 0.209", "1.67 | 3.64 | (1.402) | 0.666", "1.91 | 4.15 | – | 1.476", "2.12 | 4.60 | – | 2.688"]}, "repeats": {"HSE06_in_72_sites_at_one_k_point": {"note": "An atom ended 0.3 Å from its start.", "level_above_valence_band_eV": 2.78, "distance_u½Å": 1.13, "relaxation_energies_eV": [0.64, 0.81], "barriers_eV": {"electron": 1.18}}, "HSE06_in_320_sites_at_one_k_point": {"level_above_valence_band_eV": 2.64, "distance_u½Å": 2.31, "relaxation_energies_eV": [0.7, 0.92], "barriers_eV": {"electron": 1.51, "hole": "not found, as too few points count"}, "cross_sections_at_300_K_cm²": {"electron": "under 1e-24"}}, "electron's_barrier_in_HSE06_by_a_search_in_all_coordinates_eV": "1.17, by extrapolation"}, "host_crystal": {"primitive_cell_Å": ["3.1071 0.0000 0.0000", "-1.5536 2.6908 0.0000", "0.0000 0.0000 4.9789"], "supercell_matrix": [[-4, 0, 0], [1, -2, 2], [2, 5, 0]], "nearest_image_Å": 12.4, "means_over_directions_in_r²SCAN": {"optical_permittivity": 4.24, "static_permittivity": 8.23, "mean_longitudinal_optical_phonon_meV": 113}, "masses_of_one_band_and_valley_in_HSE06": {"electron": {"density_of_states": 0.3, "harmonic_mean": 0.3}, "hole": {"density_of_states": 1.6, "harmonic_mean": 0.64}}}, "notes_on_the_results": {"notes_with_values_in_HSE06_unless_they_name_another_method": ["This Y_Al–v_Al(-2) lies 0.19 eV above the lowest that was found at that charge, and so is metastable. The level between the two charges' lowest states is at 2.82 eV from the valence band's edge.", "In HSE06 the range of the hole's barrier includes an extension from a point at which two orbitals seem to mix, which tends to be too high.", "In HSE06 and r²SCAN the carrier changes its orbital on the defect between the minima. The curves keep to one orbital, so barriers beyond that change are less sure."]}, "run_times": ["HSE06 relaxation and search for lower electronic states in our DFT code, 4 runs (159 atoms): 16 to 27 s each on one H100.", "HSE06 in our DFT code: both charges' relaxations, the points of both curves, and the searches for lower electronic states, 3 runs (71 to 319 atoms): 115 to 290 s each on one H100.", "HSE06 relaxation of the perfect supercell, and band edges in the primitive cell, in our DFT code, 3 runs (72 to 320 atoms): 11 to 24 s each on one H200.", "HSE06 electron–phonon couplings with the band edges in our DFT code, 2 runs (159 to 319 atoms): 79 to 261 s each on one H100.", "DD-r²SCAN in our DFT code: both charges' relaxations, the points of both curves, and the searches for lower electronic states (159 atoms): 145 s on one H100.", "DD-r²SCAN relaxation of the perfect supercell, and band edges in the primitive cell, in our DFT code (160 atoms): 17 s on one H200.", "HISS in our DFT code: both charges' relaxations, the points of both curves, and the searches for lower electronic states (159 atoms): 163 s on one H100.", "HISS relaxation of the perfect supercell, and band edges in the primitive cell, in our DFT code (160 atoms): 34 s on one H200.", "r²SCAN in our DFT code: both charges' relaxations, the points of both curves, and the searches for lower electronic states (159 atoms): 857 s on 32 vCPUs (AMD EPYC 9755).", "r²SCAN relaxation of the perfect supercell, and band edges in the primitive cell, in our DFT code (160 atoms): 12 s on one H200.", "HSE06 search for the two states' crossing in all coordinates, in our DFT code, 2 runs (159 atoms): 219 to 567 s each on one H100.", "two points in the RPA on HSE06's orbitals in our DFT code, in the small cell, 2 runs (71 atoms): 93 to 135 s each on one H100."]}